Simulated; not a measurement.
{"formula": "Fe2AlSi", "space_group": "Pm-3m", "property": "optical response and colour of a metal", "method": {"name": "r²SCAN", "program": "dft", "known_error": "In our tests on 21 metals, its reflectance near 633 nm missed the measured one by 4 percentage points in the median, but by 19 to 28 in copper, TiN and AuAl₂, and in an earlier test by 38 in VN."}, "notes": ["The spectrum is that of independent particles, without local fields or spin–orbit coupling. The free electrons' damping isn't calculated, but taken as 0.1 eV. The transitions between bands are smeared by 0.1 eV, and their lifetimes, which would smooth peaks and dips, are left out.", "A reflectance is a flat surface's at normal incidence, and the colour is that of its mirror reflection in daylight. They and ε are means over polarisations. The film is free-standing and has that mean ε, and the sunlight is AM1.5G. The sphere is far smaller than the wavelength, and a value for a range is a mean over photon energy. The dip is the lowest clear local minimum from 390 to 750 nm, and its place is only rough.", "These are the figures of the magnetic order that is given, and can change much with that order. The plasma energy and colour can be far off if the moments are false.", "The lowest plasmon is taken as the first energy at which ε₁ rises through zero with an ε₂ under 2, or under 5 if that zero is sharp. The strongest peak of energy loss can lie far higher. Over 8 eV ε₁ often grazes zero, so the plasmon can be many eV wide, and another zero could have counted. Its energy hasn't been tested against measurement.", "The remaining notes are on the crystal's structure and ground state.", "r²SCAN puts the magnetic metals Cr, Fe and Co too low in energy beside many of their compounds, so one that has been made can seem unstable, most of all where that element is among its competing phases."], "caution": "The crystal's structure or ground state is in some doubt; see the notes after the results.", "structure": {"cell": {"a": 5.561}, "sites": [["Fe", "8g", 0.2579, 0.2579, 0.2579], ["Al", "1a", 0, 0, 0], ["Al", "3d", 0.5, 0, 0], ["Si", "1b", 0.5, 0.5, 0.5], ["Si", "3c", 0, 0.5, 0.5]], "relaxed_in": "r²SCAN", "starting_structure": "a calculated one from the Open Quantum Materials Database"}, "values": {"unscreened_plasma_energy_of_free_electrons_eV": 4.97, "lowest_plasmon_eV": 23.12, "interband_onset_eV": null, "reflectance_percent": {"450 nm": 41, "550 nm": 49, "633 nm": 46, "650 nm": 46}, "permittivity_at_633_nm": {"ε1": 8.4, "ε2": 17}, "dip_in_reflectance": {"wavelength_nm": 440, "reflectance_percent": 39}, "interband_ε2": {"0.5 eV": 12, "0.75 eV": 6.0, "1 eV": 4.6, "1.25 eV": 6.2, "1.5 eV": 9.2, "2 eV": 18, "3 eV": 15, "5 eV": 6.9}, "colour_CIELAB": {"L*": 75, "a*": -3, "b*": 6, "C*": 7}, "sunlight_absorbed_by_an_opaque_piece_percent": 50, "daylight_through_a_10_nm_film_percent": 26, "absorption_of_a_small_sphere_in_water_um2_per_um3": {"400 to 700 nm": 14, "700 to 1350 nm": 9.4}, "mean_interband_ε2_from_800_to_2500_nm": 6.7}, "ground_state": {"method": "r²SCAN", "program": "dft", "energy_above_hull_meV_per_atom": 29, "magnetic_order": "ferromagnetic", "kind_of_order_is_decided_in_this_method": false}, "notes_on_the_results": {"notes": ["The DFT code found the electrons' ground state again for the spectrum, with its own PAW datasets, at the structure that an earlier build had relaxed. Its warning of lost_moment is only that some moments ended smaller than they began. We checked that they keep the ground state's order, and roughly its sizes. The spectrum's ε₁ includes, at each photon energy, the part from the empty bands above those that are summed, and from the atoms' cores where their datasets allow that.", "The mean ε₁ first rises through zero at 1.22 eV, but with an ε₂ of 7.2 that is too damped to count as a plasmon. The lowest zero that is sharp, or has little loss, is the plasmon at 23.12 eV.", "Up to 8 eV, the mean ε₂ of the transitions between bands has a local peak of 18 at 2.1 eV. It is already over 1 at 0.3 eV, the lowest energy that is looked at, so no onset is given. A clear window, in which it stays under 1 just above the plasmon, is looked for only where the plasmon lies under 5 eV.", "Between 0.5 and 5 eV, a small sphere of it in water absorbs with its most prominent peak at 3.56 eV, where its cross-section for each volume is 49 μm² per μm³ and ε is −0.47 + 6.4i. The sphere's plasmon needs ε₁ near −3.5 and a small ε₂.", "The remaining notes are on the crystal's structure and ground state.", "The magnetic order is undecided, since the lowest states are too close to rank with confidence. DFT often gives a metal weak moments that the real one lacks, so this one's may not be real."]}, "run_times": {"this_property": ["r²SCAN single point with independent-particle optics (16 atoms, 500 k-points, 100 empty bands, k·p interpolation between the k-points, spin-polarised): 72 s on 16 vCPUs (Intel Xeon)."]}}